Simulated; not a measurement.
{"formula": "In3GaO6", "space_group": "R-3", "property": "point defect", "of": {"defect": "Mg on Ga's site", "site": ["Ga", "3a", 0, 0, 0]}, "method": {"name": "r²SCAN supercell at one k-point, searched from several starting structures in PBEsol, relaxed in VASP, given its energies by single points in our DFT code, corrected for its size, and set against HSE06's band edges", "program": "VASP 6.6.1 for the supercells' structures, with our DFT code for their energies, our DFT code for the band edges and the permittivity, and pydefect 0.10.1 for the correction", "known_error": "Twenty-four acceptors' levels were 0.26 eV from measured ones on average, and mostly too deep, and localised holes were up to 0.8 eV too deep; formation energies were 0.5 eV off for Schottky and Frenkel pairs, nearly all in halides, and a like calculation of neutral oxygen vacancies was 0.8 eV off. All those tests but the oxygen vacancies' had VASP's energies for the supercells, and not our DFT code's. The cells weren't relaxed again in our DFT code, which would usually change the energies only slightly. A capture's relaxation and emission peak are more sensitive to that."}, "notes": ["O₂ is taken as no richer than at 1000 K and 1 bar, and all else is at 0 K.", "This Mg has no valence electron left to give once the defect's charge is −1, so at +1 the further holes are on the host's atoms, some of which may have formed a new bond. Only the nearest neighbours are listed, so longer bonds may be left out. HSE06 often makes so wide a gap too narrow, by a few tenths of an eV or, in the widest, by over 2 eV, so levels may lie further from one edge or both than is given, and one just inside the true gap may be missed. The edges' error also passes into the formation energies of charged states, and of those with a shallow or localised carrier.", "The remaining notes are on the crystal's structure and ground state.", "The gap of an oxide of Zn, Cd, In or tetravalent Sn in r²SCAN is often half the real one."], "values": {"host_band_gap_eV": 3.0, "stable_charges": null, "transition_levels": [{"charges": "+1/0", "above_valence_band_eV": null, "below_conduction_band_eV": null}, {"charges": "0/-1", "above_valence_band_eV": null, "below_conduction_band_eV": null}], "formation_energy_with_fermi_level_at_valence_band_top_eV": {"+1": null, "0": 2.45, "-1": 3.19}, "formation_energy_with_fermi_level_in_mid_gap_eV": 1.69, "growth_for_these_energies": {"favours_the_defect": "most", "chemical_potentials_from_elements_at_0_K_eV": {"Mg": -5.19, "Ga": -3.58}, "in_equilibrium_with": ["the phases into which the crystal would decompose, in its place", "O₂ gas at 1000 K and 1 bar", "solid In₂O₃ from the Materials Project", "solid MgGa₂O₄ from OQMD"]}, "unpaired_electrons": {"+1": null, "0": 1, "-1": 0}, "capture_of_a_carrier": {"charge_before": 0, "captures": "electron", "zero_phonon_line_eV": 2.26, "relaxation_energy_eV": 0.78, "mean_phonon_energy_meV": 51, "huang_rhys_factor": 15.3, "classical_barrier_to_nonradiative_capture_eV": 0.7, "emission_peak_if_radiative_eV": 1.48, "emission_width_at_300_K_eV": 0.54}}, "structure": {"cell": {"a": 8.94, "c": 10.578}, "sites": [["In", "18f", 0.0426, 0.2667, 0.2067], ["Ga", "3a", 0, 0, 0], ["Ga", "3b", 0, 0, 0.5], ["O", "18f", 0.0241, 0.2036, 0.4026], ["O", "18f", 0.0268, 0.185, 0.883]], "relaxed_in": "r²SCAN", "starting_structure": "a calculated one from the Alexandria database"}, "ground_state": {"method": "r²SCAN", "program": "our DFT code", "energy_above_hull_meV_per_atom": 20, "magnetic_order": "none"}, "notes_on_the_results": {"notes": ["Charges from +1 to −1 were calculated, in a supercell of 80 atoms whose images lie 10.6 Å apart. There, at one mean-value k-point, away from Γ, VASP relaxed eight defect structures with PBEsol, and then, with r²SCAN, the best at each charge that the defect held. A relaxation stops, often at its first step in the second functional, once it is predicted to gain under 4 meV more in the first or 8 meV in the second, and that gain is counted. One that runs out of steps may have up to 50 meV left. The size correction (after Kumagai and Oba) uses a static permittivity of 10.4 to 11.8 by axis. Of two sites it is on the one that is lowest at a charge of −1, by 0.01 eV in PBEsol. Its other charges were started only there, and on another site its levels may differ.", "Aligned by the mean electrostatic potential, HSE06's valence-band top lies 0.74 eV below r²SCAN's, and its conduction-band bottom 0.22 eV above r²SCAN's, whose gap is 2.03 eV with the supercell's settings. Unless it is said below, a deep level stays put while those edges move, so its depth changes by that edge's shift.", "The formation energies and levels are from single points in our DFT code with r²SCAN, at the same k-point, on the structures that VASP relaxed: the perfect cell's and the defect's at charges of +1 and −1, and also as the trapped hole distorts it. The elements' energies are our DFT code's too, as the chemical potentials are. The structures, the spins, the orbitals that decide which states count and the relaxation that follows a capture are VASP's. So are r²SCAN's own gap and band edges above, and the energy by which the perfect crystal traps a carrier, which therefore compares only roughly with the energies here.", "The level (+1/0) isn't settled, since if the localised hole comes out too deep, it comes out too near the valence band. At the level (0/−1) the hole is localised on a pair of O that were 2.82 Å apart. Its energy is taken from the orbital that it empties, in the distorted cell with that orbital filled, since r²SCAN would spread it out, and moves with the valence-band top from r²SCAN to HSE06.", "At a charge of −1, it has 6 O at 2.04 Å, where Ga had 6 O at 1.98 Å. At a charge of +1, it has 6 O at 1.94 to 2.06 Å, where Ga had 6 O at 1.98 Å. At a charge of 0 the defect has the localised hole. It is shared by two O, which close from 2.82 to 2.60 Å and hold 37% of its orbital each.", "These energies put the crystal 20 meV per atom above its competing phases of other formulas, which is within the functional's error, so it is taken as level with them, which narrows the chemical potentials' range or fixes them.", "At a charge of 0 the defect can capture an electron from the conduction-band bottom, which frees 2.26 eV. The atoms then move, by 2.2 amu^½ Å in mass-weighted distance, and give 0.78 eV to phonons, so the emission peaks at 1.48 eV. Of that relaxation, 0.27 eV is the correction for the cell's size, mostly for the ions' polarisation beyond it. The motion and its forces are only those within the cell. By the forces that set off that motion, the phonons' mean energy is 51 meV, and so the Huang–Rhys factor is 15. That makes the band 0.47 eV wide at half its height in the cold, and 0.54 eV at 300 K. The two states' parabolas cross 0.70 eV up, which is the classical barrier to capture without light. Any error in HSE06's gap passes into these energies. Stiff modes rule the phonons' mean energy, so the Huang–Rhys factor is a lower bound. In our tests in GaN, this method's emission peaks were 0.15 to 0.9 eV too low.", "By this method a hole also traps itself in the perfect crystal, by 0.37 eV, so no more than the rest of its depth binds it to the defect.", "With two or more holes, this defect may have a lower structure than the search found, since two O atoms can then bond, and not every pair was tried. So the values that this is likeliest to change aren't given, and the others are for the structures that were found."]}, "run_times": {"this_property": ["Our DFT code, r²SCAN single point, 5 runs: from 14 s (20 atoms, 54 k-points) to 35 s (80 atoms, 1 k-point, charged cell) on 4 vCPUs (Intel Xeon), summing to 2.2 min.", "Our DFT code, HSE06 single point with band energies (20 atoms, 54 k-points, bands at 2 k-points): 84 s on 16 vCPUs (AMD EPYC).", "Our DFT code, r²SCAN single point with band energies, 2 runs (20 atoms, 81 k-points): 14 s (bands at 4 k-points) and 17 s (bands at 14 k-points) on 4 vCPUs.", "Our DFT code, r²SCAN DFPT Γ-point phonons, permittivity and Born charges with their ground state (20 atoms, 54 k-points, further k-points of its own for the field's response): 79 s on 16 vCPUs (AMD EPYC).", "pydefect, finite-size charge corrections, 14 runs: 2 to 4 s each on 4 vCPUs, summing to 37 s.", "Its runs, timed or not, include those on the perfect crystal, and any on an element, but not those behind its hull of competing phases."]}}